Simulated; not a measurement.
{"formula": "Mn2CuSb3", "space_group": "P-4m2", "property": "Bader charges", "method": {"name": "r²SCAN, with Bader's analysis of the density", "program": "our DFT code", "known_error": "In our tests on over 100 crystals, our DFT code's and VASP's mean charges of an element differed by 0.01 e in the median, and by about 0.3 e at most, in perchlorates, where our DFT code's match a calculation with all the electrons."}, "notes": ["A Bader charge is not an oxidation state: in a salt it's usually smaller, and in an alloy it also counts how the atoms share the space.", "Our own script averages the atoms' charges, and gives any maximum of the density on a bond between two like atoms of a non-metal or metalloid to those atoms.", "Electrons between the atoms, as in an electride, count as an atom's unless the density has a maximum there.", "The values leave out spin–orbit coupling.", "The remaining notes are on the crystal's structure and ground state.", "r²SCAN can give a metal moments that are too large, or that the real one lacks, and can choose the wrong order.", "r²SCAN's large moments on Mn made several metals' volumes over 5% too large in our tests."], "structure": {"cell": {"a": 3.834, "c": 7.865}, "sites": [["Mn", "2g", 0, 0.5, 0.2608], ["Cu", "1a", 0, 0, 0], ["Sb", "1b", 0.5, 0.5, 0], ["Sb", "2g", 0, 0.5, 0.6273]], "relaxed_in": "r²SCAN", "starting_structure": "a calculated one from the Alexandria database"}, "values": {"mean_charges_e": {"Mn": 0.59, "Cu": -0.13, "Sb": -0.35}, "mean_basin_volumes_Å3": {"Mn": 13.1, "Cu": 14.5, "Sb": 25.0}}, "ground_state": {"method": "r²SCAN", "program": "our DFT code", "energy_above_hull_meV_per_atom": 161, "magnetic_order": "antiferromagnetic"}, "run_times": {"this_property": ["Our DFT code, r²SCAN single point with Bader charges (6 atoms, 784 k-points, spin-polarised): 4.8 min on 4 vCPUs (Intel Xeon)."]}}